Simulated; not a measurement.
{"formula": "K2Mg(CO3)2", "space_group": "R-3m", "property": "band gap", "method": {"name": "HSE06, without phonons or spin–orbit coupling, but for the values that name the coupling", "program": "dft"}, "values": {"band_gap_eV": 6.18, "gap_type": "direct", "valence_top_at": "Γ", "conduction_bottom_at": "Γ", "least_direct_gap_eV": 6.18, "band_gap_with_spin_orbit_eV": 6.18}, "structure": {"cell": {"a": 5.154, "c": 17.184}, "sites": [["K", "6c", 0, 0, 0.2103], ["Mg", "3a", 0, 0, 0], ["C", "6c", 0, 0, 0.404], ["O", "18h", 0.1443, 0.8557, 0.5947]], "relaxed_in": "r²SCAN", "starting_structure": "a calculated one from the Materials Project"}, "ground_state": {"method": "r²SCAN", "program": "dft", "energy_above_hull_meV_per_atom": 0, "band_gap_eV": 4.9, "magnetic_order": "none"}, "notes_on_the_results": {"notes": ["Spin–orbit coupling doesn't change the gap in r²SCAN on this structure, and so is taken not to change HSE06's."], "on_the_method": {"known_error": "In our tests on 19 crystals other than halides to which it gave over 6 eV, HSE06 missed the measured gap, mostly an edge of absorption, by 0.65 eV on average, and was usually too narrow."}}, "run_times": {"this_property": ["HSE06 single point (11 atoms, 50 k-points): 8 s on 16 vCPUs (AMD EPYC).", "r²SCAN+SOC single point with band energies (11 atoms, 108 k-points, with a search for the band edges over many further k-points): 6 s on 16 vCPUs (AMD EPYC).", "Together these used 3.7 vCPU-minutes.", "Of these, the runs added for a study of the band edges with spin–orbit coupling (methods run: r²SCAN+SOC) used 96 vCPU-seconds.", "A calculation may also rest on runs that weren't added for it."]}}